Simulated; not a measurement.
{"formula": "MoSbOF9", "space_group": "P2_1/c", "property": "surface energy and band edges", "of": {"face": "(1 0 -1)", "termination": "O, with F at 0.57 Å, F (out of SbF2) at 0.84 Å, Mo at 1.18 Å, 2 F at 2.42 Å, F at 2.56 Å, F at 2.94 Å, F at 3.12 Å, F at 3.24 Å, O at 3.57 Å, SbF (out of SbF2) at 3.78 Å, F at 4.14 Å, SbF2 at 4.34 Å and Mo at 4.75 Å beneath it as cut"}, "method": {"name": "r²SCAN+rVV10 on a slab, with HSE06 for the band edges that are marked so", "program": "dft", "known_error": "In our tests on ten faces, ionisation energies were on average 0.4 eV off in HSE06 and 0.8 in r²SCAN, and up to 1.1 and 1.7 too low (MgO), and seven faces' affinities 0.3 and 0.4 eV off on average, and up to 0.9 and 1.2; the surface energy is untested."}, "notes": ["The band edges are the crystal's own, and leave out the face's states in the gap.", "Layers, chains or molecules can stay where the learned potential left them, with forces under the limit, so the outer atoms' moves are unsure.", "The cut isn't flat, but goes round some atoms.", "The cut breaks no bond between nearest neighbours.", "The slab is bare and stoichiometric. A learned potential (PET-OMat) chose its cut and starting positions, from which r²SCAN+rVV10 relaxed it, with its middle held. A reconstruction may have been missed.", "The values leave out spin–orbit coupling.", "The remaining notes are on the crystal's structure and ground state.", "In a wide-gap oxide of Ti, V, Nb, Ta, Mo or W, the gap in r²SCAN+rVV10 is typically 0 to 15% below the measured edge of absorption, by our tests."], "structure": {"cell": {"a": 7.143, "b": 10.259, "c": 11.451, "beta": 126.07}, "sites": [["Mo", "4e", 0.0021, 0.1828, 0.1536], ["Sb", "4e", 0.4014, 0.0181, 0.6844], ["O", "4e", 0.2589, 0.7467, 0.4417], ["F", "4e", 0.0498, 0.5199, 0.3125], ["F", "4e", 0.0346, 0.1377, 0.0123], ["F", "4e", 0.1308, 0.2531, 0.3311], ["F", "4e", 0.1662, 0.1502, 0.6461], ["F", "4e", 0.1869, 0.6109, 0.145], ["F", "4e", 0.2806, 0.0227, 0.489], ["F", "4e", 0.3763, 0.1128, 0.2815], ["F", "4e", 0.3963, 0.6541, 0.7766], ["F", "4e", 0.4835, 0.5154, 0.6207]], "relaxed_in": "r²SCAN+rVV10", "starting_structure": "a measured one from the Crystallography Open Database", "slab": {"atoms": 144, "thickness_A": 21.4, "surface_cell": {"a": 9.26, "b": 10.26, "gamma": 90.0}}}, "values": {"surface_energy_J_per_m2": 0.19, "ionisation_energy_eV": 9.77, "electron_affinity_eV": 5.62, "ionisation_energy_hse06_eV": 10.92, "electron_affinity_hse06_eV": 5.24, "gap_at_face_eV": 3.66, "empty_surface_states_below_conduction_bottom_eV": 0.49, "tensile_surface_stress_averaged_over_directions_N_per_m": 0.0, "outer_atoms_move_out_from_slab_middle_A": {"O": -0.09}}, "ground_state": {"method": "r²SCAN+rVV10", "program": "dft", "energy_above_hull_meV_per_atom": 0, "magnetic_order": "none"}, "notes_on_the_results": {"notes": ["The remaining notes are on the crystal's structure and ground state.", "Its volume ends 9% smaller than in the measured structure from which it began. The calculation leaves out thermal and zero-point expansion."]}, "run_times": {"this_property": ["The learned potential PET-OMat, first guess at the structure, which DFT may not use (48 atoms): 16 s on 4 vCPUs (AMD EPYC).", "The learned potential PET-OMat, screening and relaxations of candidate slabs, 4 runs: from 5.7 min (at most 128 atoms, 1 face) to 19 min (at most 200 atoms, 7 faces) on 16 vCPUs (AMD EPYC), summing to 43 min.", "r²SCAN+rVV10 relaxation in a fixed cell, 6 runs (cell with vacuum): from 72 s (96 atoms, 4 k-points, 6 steps) to 4.9 min (144 atoms, 6 k-points, 9 steps) on 16 vCPUs (Intel Xeon), summing to 15 min.", "r²SCAN+rVV10 single point, 12 runs: from 14 s (48 atoms, 18 k-points) to 2.0 min (144 atoms, 6 k-points, cell with vacuum) on 16 vCPUs (Intel Xeon), summing to 10 min.", "r²SCAN+rVV10 single point with band energies, 5 runs: from 10 s (48 atoms, 12 k-points, bands at 1 k-point) to 4.7 min (144 atoms, 4 k-points, bands at 12 k-points, cell with vacuum) on 16 vCPUs (Intel Xeon), summing to 12 min.", "HSE06 single point with band energies (48 atoms, 12 k-points, bands at 1 k-point): 23 s on 32 vCPUs (Intel Xeon).", "HSE06 single point, 3 runs (96 atoms, 4 k-points, cell with vacuum): 4.3 to 5.8 min each on 16 vCPUs (Intel Xeon), summing to 15 min.", "Together these used 26 vCPU-hours.", "These runs were for 3 cuts of its faces together."]}}